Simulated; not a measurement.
{"formula": "CePO4", "space_group": "P2_1/c", "property": "effective masses", "method": {"name": "r²SCAN+U without spin–orbit coupling or phonons, as the bare bands' conductivity masses, averaged over each edge's carriers at 300 K", "program": "The DFT code and BoltzTraP2 26.3.1"}, "notes": ["A carrier's mass is the harmonic mean over directions.", "The distance to the next band is the least at one k-point, among the states within 0.1 eV of the edge.", "A density-of-states mass is that of one band with both spins which would hold as many carriers.", "The moments are held in their order, which a real crystal may have lost at 300 K. Another order, even of nearly the same energy, can halve or double a heavy mass.", "Values are capped at 50 mₑ. A heavier mass is only rough, and the interpolation's noise can make it far too light.", "These masses can depend strongly on the U, and with the same U two codes differed by a quarter in one of our tests. Real carriers in such a crystal may hop as small polarons, which are left out.", "Coordinates of k are in the reciprocal axes of the conventional cell.", "The remaining notes are on the crystal's structure and ground state.", "In our tests on UO₂, CeO₂ and CeF₃, the gap in r²SCAN+U was about 1 to 3 eV too narrow (against the measured gaps in Chen and Kaltsoyannis, J. Phys. Chem. C 126, 11426, 2022; Lukens et al., Chemical Science, 2023; and Itoh et al., Journal of Luminescence, 2009).", "r²SCAN+U can choose the wrong magnetic order, or give one to a crystal that really has none."], "caution": "Some of these results are doubtful; see the notes after them.", "values": {"electron_mass_mₑ": 29, "electron_masses_by_direction_mₑ": {"along b": 25, "at 6° from a": 25, "at 6° from the normal to the ab plane": 45}, "electron_density_of_states_mass_mₑ": 11, "effective_density_of_conduction_states_at_300_K_per_cm3": 8.7e+20, "conduction_bottom_at": "zone-boundary point k = (0.5, 0, 0)", "distance_to_the_next_conduction_band_of_its_spin_eV": 0.0, "distance_to_the_conduction_bottom_of_the_other_spin_eV": 0.87, "hole_mass_mₑ": "over 50", "hole_masses_by_direction_mₑ": {"along b": "over 50", "at 11° from a": "over 50", "at 11° from the normal to the ab plane": "over 50"}, "hole_density_of_states_mass_mₑ": 38, "effective_density_of_valence_states_at_300_K_per_cm3": 5.8e+21, "valence_top_at": "near k = (0.5, 0.35, 0)", "distance_to_the_next_valence_band_of_its_spin_eV": 0.0, "distance_to_the_valence_top_of_the_other_spin_eV": 2.43}, "structure": {"cell": {"a": 6.479, "b": 7.048, "c": 8.224, "beta": 126.28}, "sites": [["Ce", "4e", 0.1841, 0.1593, 0.2846], ["P", "4e", 0.3069, 0.6632, 0.1946], ["O", "4e", 0.1158, 0.6689, 0.6173], ["O", "4e", 0.1926, 0.5067, 0.2495], ["O", "4e", 0.3318, 0.6059, 0.0261], ["O", "4e", 0.4186, 0.2141, 0.1284]], "relaxed_in": "r²SCAN+U (U = 1 eV on Ce)", "starting_structure": "a calculated one from the Materials Project"}, "ground_state": {"method": "r²SCAN+U", "program": "dft", "energy_above_hull_meV_per_atom": 0, "magnetic_order": "ferromagnetic", "kind_of_order_is_decided_in_this_method": false}, "notes_on_the_results": {"notes": ["The valence band comes within 0.02 eV of its top at the zone-boundary point k = (0.5, 0, 0) too.", "Holes, whose edge lies at a point near k = (0.5, 0.35, 0): 210 mₑ along b, 240 at 11° from a and 610 at 11° from the normal to the ab plane, with a harmonic mean of 290. Their band comes within 0.02 eV of that edge at the zone-boundary point k = (0.5, 0, 0), where the gap counts as direct. Their density-of-states mass, that of one band with both spins which would hold as many carriers as all their valleys do, is 37.7 mₑ. At the edge's own wavevector, the next band of its spin lies 0.01 eV lower. Among the states within 0.1 eV of the edge, that vertical distance falls to zero. The other spin's edge lies about 2.43 eV lower.", "The gap of these bands, 1.93 eV, is well under HSE06's, 4.64, so their edges may be other states than the real ones, or have other shapes.", "The conduction band may be cerium's 4f, which r²SCAN misplaces.", "A check of the slopes at some points suggests that the interpolation makes the holes about 8% too heavy.", "The remaining notes are on the crystal's structure and ground state.", "The crystal's relaxation moved far from the starting structure.", "One compound that might be among its lowest competing phases, Ce₁₆O₂₇ (from the Materials Project, space group P1, with 86 atoms in its primitive cell), went uncalculated, so the energy above the hull may be too low.", "The magnetic order is undecided, since the lowest states are too close to rank with confidence.", "The gap depends on the order: in r²SCAN+U and on the same k-points, another state, with opposed spins and no net moment, has a gap that is 0.07 eV wider."], "on_the_method": {"known_error": "We have no test on magnets or on bands as narrow as its electrons' and holes', whose masses depend strongly on the functional and the U, and whose real carriers often hop as small polarons."}}, "run_times": {"this_property": ["r²SCAN+U single point with band energies, 5 runs (24 atoms, 126 k-points, spin-polarised): from 60 s (bands at 1 k-point) to 2.6 min (bands at 320 k-points) on 16 vCPUs (AMD EPYC), summing to 8.2 min.", "BoltzTraP2, band interpolation and Boltzmann transport (24 atoms, 16 bands, 112 irreducible k-points): 6 s on 4 vCPUs (Intel Xeon).", "Together these used 2.2 vCPU-hours."]}}